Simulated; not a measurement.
{"property": "core-level binding energies and their shifts (XPS)", "surface": "fluorinated α-Al₂O₃(0001), with 15.3 bridging F per nm²", "species": "O (oxygen atom), after a reaction on the surface. It has become FO (with F from the slab, bonded to the surface's Al). Within the slab 2 Al–F bonds opened.", "structure_from": "r²SCAN+rVV10 in our DFT code relaxed it, after a search with a learned potential. That search was for the whole adsorbate and met this product on the way, so other products may lie lower, and the barrier to it wasn't calculated. In that functional it lies at -0.21 eV from the clean slab and the free adsorbate.", "series": ["Core levels of the products of the adsorption of single atoms on fluorinated α-Al₂O₃(0001), with 15.3 bridging F per nm², changing the element", "Core levels of the products of the adsorption of OHx on fluorinated α-Al₂O₃(0001), with 15.3 bridging F per nm², changing the number of H", "Core levels of the products of the adsorption of O on fluorinated crystalline oxides, changing the oxide", "Core levels of the products of the adsorption of O on α-Al₂O₃(0001), changing how the surface is ended"], "slab": "The slab was cut from the bulk crystal, with 4 Al–O₃–Al layers, of which the lowest is held. Each outer Al and its three O were replaced by three F. Its back has the same ending, which is held too. Here its cell has 42 F, 42 Al and 43 O in all, on 1.37 nm², which makes 0.73 of the added species per nm².", "definition": "A binding energy is the energy that takes one electron out of that atom's core shell, with the other electrons relaxed and the nuclei held, as in the main line of an X-ray photoelectron spectrum (XPS). It counts from the clean face's vacuum level, with the substrate's own lines held where they are on the clean face, as spectra are aligned in practice. A measured spectrum counts from the sample's Fermi level, and so lies several eV lower, so it's the distances between the lines here, the substrate's included, that compare with one. A shift is this line less the other, so that a positive one is a higher binding energy. Its initial-state part is the change in the depth of the shell's Kohn–Sham level without a hole, and its final-state part is the rest, which is negative where the hole is better screened. Satellites, multiplets and vibrations are left out.", "method": "Plane-wave PAW DFT in VASP 6.6.1, in r²SCAN, HSE06 and PBEsol, all on that one structure, with a cutoff of 450 eV, real-space projectors, Gaussian smearing of 0.05 eV, the Γ point, and the Coulomb kernel cut off across the vacuum. The PAW files are F, Al_GW and O. Each energy is the difference of two self-consistent total energies, with and without the hole (ΔSCF). The hole is spherical and has no spin, and the rest of the core is frozen. The runs have no spin. The electron leaves the slab. Our own classical correction turns the thin slab, with a hole in every cell, into a thick solid with one hole. It treats the hole as a charge in a layered dielectric (after Komsa and Pasquarello, Phys. Rev. Lett. 110, 095505, 2013), whose permittivity is the slab's own answer to a field in r²SCAN. With a hole the bands' fillings are held, with few or no empty bands, so VASP's warnings of too few bands and of their order are expected. The energy is minimised until a step gains under 3 meV, or for at most 16 steps (twice, if those still gain over 30), in PBEsol from the ground state's orbitals, and then in each other functional from the last one's. That aims at the state which grows out of the ground state, though where the hole pulls an empty level down, electrons can drift into it. Charges are Bader's, from critic2, and count the hole's own. They're only a rough guide to a shift, since a hole makes its atom's basin swell, and the border between two atoms of one element moves easily. So a species' gain of Bader electrons overstates what the hole draws from the slab, most of all where its atom is bonded to the surface. A bond here is a distance within about 0.4 Å of the sum of two covalent radii.", "scale": "The calculation gives only differences, so each functional is made to match one measured line of each element, which no shift depends on: O 1s at 539.9 eV in H2O gas (as given by Ozaki et al., 2016); Al 2p3/2 at 72.7 eV from the Fermi level in aluminium (as given by Preobrajenski et al., 2021), with HSE06 made to match r²SCAN on AlCl3 gas instead; F 1s at 694.31 eV in HF gas (as given by Beach, 1985). ", "known_errors": "Our lab check was on OH, water and small molecules on oxides, half of them on TiO₂. r²SCAN missed 14 measured shifts between two lines of one element in one sample by 0.30 eV on average, or 11% of their mean size (HSE06 by 0.31 eV and PBEsol by 0.29 eV), and by 1.1 at most, and had the right sign in 14 of the 14 of 0.2 eV or more. It missed 4 distances between lines of unlike elements by 0.34 eV on average, or 0.16% (HSE06 by 0.26 eV and PBEsol by 0.53 eV), and by 0.5 at most. That met our own marks. It had no case like this one, with such a species on this sort of substrate, so these values' errors may be larger. The scale of Al is set in a metallic crystal, and carries over to other materials less well. On such scales r²SCAN's binding energies of gases were off from measurements by -0.1 to +0.1 eV for Sn, -1.2 to -0.3 eV for Ti, -1.1 to -0.3 eV for Cr, +0.3 to +0.4 eV for Fe and +0.2 to +0.9 eV for Co (at most 0.3%), and no other element was tested. A distance between such a line and another element's has that error too, and shifts between like compounds should be surer. On the molecules by which we chose the PAW files, r²SCAN's shifts differed on average from those of all-electron PySCF, whose whole core relaxes, by 0.03 eV for O (2%; 8 molecules; 0.05 eV in the final-state part alone), 0.15 eV for Al (6%; 6 molecules; 0.09 eV in the final-state part alone) and 0.03 eV for F (3%; 8 molecules; 0.01 eV in the final-state part alone). In tests on a few insulators and semiconductors, a line moved by 0.03 eV on average and 0.16 at most with the holes twice as far apart, at the same coverage (21 holes, in PBEsol); by 0.03 eV on average and 0.10 at most with a thicker slab (9 holes, in PBEsol); by 0.01 eV on average and 0.08 at most with a finer k-mesh (15 holes, in PBEsol); by 0.03 eV on average and 0.13 at most with a cutoff of 600 eV and exact projectors (9 holes, in r²SCAN). Between our thin slabs of one compound, the distance of the substrate's own lines from each other varies by up to about 0.4 eV (0.7 in SrTiO₃). No shift of a surface species from a free molecule was checked against measurements, and such a one also has the error of the face's vacuum level. The lines are for this coverage, and include the field of the species in the other cells. In three PBEsol tests outside metals, a quarter of the coverage moved a line by 0.14 to 0.37 eV, or 14 to 27% of the species' change to the vacuum level. A line also depends on its structure: bonds 0.02 Å shorter moved one molecule's Hf 4f by 0.22 eV.", "substrate": {"about": "Its own lines are of a hole on one atom near the clean slab's middle, which is only 3 Å under its outermost atoms, moved by their initial-state shifts to the mean of that element's atoms there.", "binding_energy_eV": {"Al 2p3/2": {"r²SCAN": 81.38, "HSE06": 81.37, "PBEsol": 81.02}, "O 1s": {"r²SCAN": 538.25, "HSE06": 538.25, "PBEsol": 538.22}}, "electronic_permittivity_in_the_slab's_middle_in_r²SCAN": 2.9, "change_of_the_vacuum_level_from_the_clean_face's_in_r²SCAN_eV": 0.06}, "lines": [{"line": "O 1s", "atom": "O1", "which_is": "O, bonded to F and 2 Al of the surface", "atoms_like_it_with_itself": 1, "bond_lengths_ang": {"surface F": [1.43], "surface Al": [1.83, 1.93]}, "height_over_the_clean_face's_outermost_heavy_atom_ang": 0.0, "doubt": "Its energy was slow to settle, probably as electrons drifted into a level that the hole pulls down. So every functional's value may include some or all of that transfer, and a measured line may be split, or lie higher. ", "binding_energy_eV": {"r²SCAN": 540.44, "HSE06": 540.79, "PBEsol": 540.39}, "shifts": [{"from": "the substrate's own line", "eV": {"r²SCAN": 2.19, "HSE06": 2.53, "PBEsol": 2.17}, "initial-state_part_in_r²SCAN_eV": 2.01, "final-state_part_in_r²SCAN_eV": 0.18}, {"from": "free H2O's O bonded to 2 H", "eV": {"r²SCAN": 0.54, "HSE06": 0.89, "PBEsol": 0.49}, "initial-state_part_in_r²SCAN_eV": 3.32, "final-state_part_in_r²SCAN_eV": -2.78}], "in_r²SCAN": {"bader_charge_without_and_with_the_hole_e": [-0.7, -0.36], "species'_gain_of_bader_electrons_with_the_hole": 0.67, "correction_for_the_hole's_images_already_included_eV": 2.01}}, {"line": "Al 2p3/2", "atom": "Al2", "which_is": "surface Al bonded to 2 F and 3 O, and to O of the species", "atoms_like_it_with_itself": 2, "bond_lengths_ang": {"F": [1.75, 1.76], "O": [1.9, 1.92, 1.94], "species O": [1.83]}, "height_over_the_clean_face's_outermost_heavy_atom_ang": -0.8, "binding_energy_eV": {"r²SCAN": 81.55, "HSE06": 81.55, "PBEsol": 81.19}, "shifts": [{"from": "the substrate's own line", "eV": {"r²SCAN": 0.18, "HSE06": 0.18, "PBEsol": 0.17}, "initial-state_part_in_r²SCAN_eV": -0.14, "final-state_part_in_r²SCAN_eV": 0.32}], "in_r²SCAN": {"bader_charge_without_and_with_the_hole_e": [2.52, 3.03], "range_of_the_like_atoms'_initial-state_shifts_from_this_one_eV": [0.0, 0.27], "correction_for_the_hole's_images_already_included_eV": 1.98}}, {"line": "F 1s", "atom": "F3", "which_is": "surface F bonded to O of the species", "atoms_like_it_with_itself": 1, "bond_lengths_ang": {"species O": [1.43]}, "height_over_the_clean_face's_outermost_heavy_atom_ang": 1.4, "doubt": "Its energy was slow to settle, probably as electrons drifted into a level that the hole pulls down. So every functional's value may include some or all of that transfer, and a measured line may be split, or lie higher. ", "binding_energy_eV": {"r²SCAN": 692.79, "HSE06": 693.08, "PBEsol": 692.69}, "in_r²SCAN": {"bader_charge_without_and_with_the_hole_e": [-0.16, 0.26], "correction_for_the_hole's_images_already_included_eV": 2.06}}], "agreement_of_the_functionals": {"shifts_whose_sign_they_agree_on": 3, "shifts_whose_sign_they_disagree_on": 0, "their_mean_span": "0.26 eV, or 26% of the shifts' mean size"}, "clean_face's_top_atoms'_binding_energies_in_r²SCAN_eV": ["F bonded to 2 Al, 0.0 Å deep: 693.02", "Al bonded to 3 F and 3 O, 0.8 Å deep: 81.78", "O bonded to 4 Al, 2.1 Å deep: 538.25"], "structure": {"about": "In Å, with z along the outward normal. The atoms with lines are numbered, and the rest of the species and the slab's nearest atoms follow.", "cell_ang": [[12.576, 0.0, 0.0], [-6.288, 10.891, 0.0], [0.0, 0.0, 18.0]], "atoms": ["O1 0.00 0.00 0.00", "Al2 1.18 1.13 -0.83", "F3 0.35 -0.25 1.36", "F 2.69 0.78 0.00", "F 0.70 2.61 -0.01", "O 2.28 2.05 -2.07", "O -0.22 1.57 -2.06", "Al 0.26 -1.52 -1.15", "O 1.44 -0.35 -2.06", "F -0.92 -2.38 -0.01", "Al 1.16 1.09 -3.43", "F 1.58 -2.11 -0.01", "O -1.32 -1.07 -2.07", "Al 3.87 1.61 -1.15", "Al -0.63 3.17 -1.14", "F -1.81 2.35 0.01", "F -2.92 -0.56 0.00", "Al -2.43 -2.03 -0.83", "F 3.73 3.05 0.00", "Al -1.53 0.57 -2.88", "Al 2.06 3.69 -2.89", "Al 2.96 -0.98 -2.88", "O 0.54 4.32 -2.07", "O 4.27 0.02 -2.07"]}, "run_times": ["the ground state of a slab in VASP, in PBEsol and then r²SCAN and then HSE06, with its answer to a field (127 atoms): 1,034 s on 16 vCPUs (AMD EPYC).", "a core hole of a slab in VASP, in PBEsol and then r²SCAN and then HSE06, 3 runs (127 atoms): 730 to 1,599 s each on 16 vCPUs (AMD EPYC)."]}